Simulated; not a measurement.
{"formula": "Ba2In2O5", "space_group": "Ima2", "property": "point defect", "of": {"defect": "interstitial O"}, "method": {"name": "r²SCAN supercell at one k-point, searched from several starting structures in PBEsol, corrected for its size, and set against HSE06's band edges", "program": "VASP 6.6.1, with our DFT code for the band edges and the permittivity, and pydefect 0.10.1 for the correction", "known_error": "This sort of defect wasn't checked systematically, but donors' levels deeper than 0.1 eV were 0.4 eV from measured ones on average, and anion vacancies' 0.6 eV, and localised holes were up to 0.8 eV too deep; formation energies were 0.5 eV off for Schottky and Frenkel pairs, nearly all in halides, and a like calculation of neutral oxygen vacancies was 0.8 eV off."}, "notes": ["Charges from 0 to −2 were calculated, in a supercell of 90 atoms whose images lie 12.6 Å apart. There, at one mean-value k-point, away from Γ, VASP relaxed nine defect structures with PBEsol, and then, with r²SCAN, the best at each charge that the defect held. A relaxation stops, often at its first step in the second functional, once it is predicted to gain under 4 meV more in the first or 8 meV in the second, and that gain is counted. One that runs out of steps may have up to 50 meV left. The size correction (after Kumagai and Oba) uses a static permittivity of 13.0 to 16.7 by axis.", "Only its likeliest places were calculated, so a lower one may have been missed. Only the nearest neighbours are listed, so longer bonds may be left out.", "The remaining notes are on the crystal's structure and ground state.", "The gap of an oxide of Zn, Cd, In or tetravalent Sn in r²SCAN is often half the real one."], "caution": "Some of these results are doubtful; see the notes after them.", "structure": {"cell": {"a": 16.709, "b": 6.135, "c": 5.983}, "sites": [["Ba", "8c", 0.1089, 0.0153, 0], ["In", "4a", 0, 0, 0.4952], ["In", "4b", 0.25, 0.5633, 0.0263], ["O", "4b", 0.25, 0.6332, 0.3687], ["O", "8c", 0.0081, 0.7459, 0.2488], ["O", "8c", 0.1371, 0.0537, 0.4742]], "relaxed_in": "r²SCAN", "starting_structure": "a calculated one from the Materials Project"}, "values": {"host_band_gap_eV": 2.19, "stable_charges": [0, -1, -2], "further_charges_may_be_stable": true, "transition_levels": [{"charges": "0/-1", "above_valence_band_eV": null, "below_conduction_band_eV": null}, {"charges": "-1/-2", "above_valence_band_eV": 1.01, "below_conduction_band_eV": 1.18, "kind": "hole localised at the defect"}], "formation_energy_with_fermi_level_at_valence_band_top_eV": {"0": null, "-1": 1.92, "-2": 2.93}, "formation_energy_with_fermi_level_in_mid_gap_eV": 0.74, "growth_for_these_energies": {"favours_the_defect": "most", "chemical_potentials_from_elements_at_0_K_eV": {"O": -1.1}, "in_equilibrium_with": ["O₂ gas at 1000 K and 1 bar"]}, "opposite_growth": {"chemical_potentials_from_elements_at_0_K_eV": {"O": -3.17}, "in_equilibrium_with": ["elemental In", "solid Ba₃In₂O₆ from the Materials Project"], "adds_to_formation_energy_eV": 2.07}, "unpaired_electrons": {"-1": 1, "-2": 0}, "capture_of_a_carrier": {"charge_before": -1, "captures": "electron", "zero_phonon_line_eV": 1.18, "relaxation_energy_eV": 0.98, "mean_phonon_energy_meV": 41, "huang_rhys_factor": 24.2, "classical_barrier_to_nonradiative_capture_eV": 0.01, "emission_peak_if_radiative_eV": null, "emission_width_at_300_K_eV": null}}, "ground_state": {"method": "r²SCAN", "program": "our DFT code", "energy_above_hull_meV_per_atom": 1, "magnetic_order": "none"}, "notes_on_the_results": {"notes": ["Aligned by the mean electrostatic potential, HSE06's valence-band top lies 0.57 eV below r²SCAN's, and its conduction-band bottom 0.23 eV above r²SCAN's, whose gap is 1.38 eV with the supercell's settings. Unless it is said below, a deep level stays put while those edges move, so its depth changes by that edge's shift.", "The level (0/−1) isn't given: a further hole may well be held like the one before it, but this method can't show how deeply. At the level (−1/−2) the hole is localised on a single O (one with 4 Ba and 2 In neighbours). Its energy is taken from the orbital that it empties, in the distorted cell with that orbital filled, since r²SCAN would spread it out, and moves with the valence-band top from r²SCAN to HSE06. It isn't known whether the defect can turn positive.", "At a charge of −2, it has 2 In at 2.15 to 2.19 Å and 2 Ba at 2.74 Å. At a charge of −1 the defect has the localised hole. 71% of its orbital is on one O, with 16% in all on two more O nearby. The first O's 2 bonds to In, of 2.15 to 2.19 Å, lengthen by between 0.06 and 0.14 Å, and its 4 bonds to Ba, of 2.74 to 3.33 Å, change by between −0.07 and +0.18 Å.", "At a charge of 0 it or the atoms near it can rearrange, but the best such structure that was found misses being stable by 0.15 eV where it comes nearest: it has 1 O at 1.50 Å.", "These energies put the crystal 1 meV per atom above its competing phases of other formulas, which is within the functional's error, so it is taken as level with them, which narrows the chemical potentials' range or fixes them. From its element at 0 K, whatever else that would form, it costs 1.10 eV less.", "At a charge of −1 the defect can capture an electron from the conduction-band bottom, which frees 1.18 eV. The atoms then move, by 3.8 amu^½ Å in mass-weighted distance, and give 0.98 eV to phonons, so the emission peaks at 0.20 eV. Of that relaxation, 0.32 eV is the correction for the cell's size, mostly for the ions' polarisation beyond it. The motion and its forces are only those within the cell. By the forces that set off that motion, the phonons' mean energy is 41 meV, and so the Huang–Rhys factor is 24. That makes the band 0.47 eV wide at half its height in the cold, and 0.58 eV at 300 K. The two states' parabolas cross 0.01 eV up, which is the classical barrier to capture without light. Any error in HSE06's gap passes into these energies. Stiff modes rule the phonons' mean energy, so the Huang–Rhys factor is a lower bound. By these energies so much of what the capture frees goes to phonons that it would hardly give light, so its peak and width are only for information. In our tests in GaN, this method's emission peaks were 0.15 to 0.9 eV too low.", "These further numbers aren't settled. By r²SCAN's own states, at 0, −1 and −2, without the trapped one, (0/−1) lies 0.18 eV above the valence-band top.", "These numbers aren't settled, and are only for information. With the Fermi level at the valence-band top, the formation energy came out at 1.87 eV or less at a charge of 0. A bound isn't a run's energy, but that of the next charge with a weakly bound carrier added.", "O₂ is taken as no richer than at 1000 K and 1 bar, and all else is at 0 K. With the Fermi level less than 0.72 eV below the conduction-band bottom its energy is below zero, so it would form until it had pushed the Fermi level back.", "The remaining notes are on the crystal's structure and ground state.", "Learned potentials relaxed some other structures of this formula and put them higher, and DFT didn't calculate them, so one may still be lower."]}, "run_times": {"this_property": ["Our DFT code, r²SCAN single point (18 atoms, 32 k-points): 19 s on 4 vCPUs (Intel Xeon Platinum 8375C).", "Our DFT code, HSE06 single point (18 atoms, 64 k-points): 1.8 min on 16 vCPUs (AMD EPYC).", "Our DFT code, r²SCAN single point with band energies (18 atoms, 64 k-points, bands at 4 k-points): 21 s on 4 vCPUs (AMD EPYC).", "Our DFT code, r²SCAN DFPT Γ-point phonons, permittivity and Born charges with their ground state (18 atoms, 72 k-points, further k-points of its own for the field's response): 2.1 min on 16 vCPUs (Intel Xeon).", "pydefect, finite-size charge corrections, 13 runs: 2 to 3 s each on 4 vCPUs (AMD EPYC), summing to 33 s.", "Its runs, timed or not, include those on the perfect crystal, and any on an element, but not those behind its hull of competing phases."]}}